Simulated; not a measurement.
{"formula": "CrAsTe4", "space_group": "P2/m", "property": "Bader charges", "method": {"name": "r²SCAN+rVV10, with Bader's analysis of the density", "program": "our DFT code", "known_error": "In our tests on over 100 crystals, our DFT code's and VASP's mean charges of an element differed by 0.01 e in the median, and by about 0.3 e at most, in perchlorates, where our DFT code's match a calculation with all the electrons."}, "notes": ["Sites are numbered by element in the order of the structure's list, and are given only where an element's atoms differ by 0.05 e or more.", "A Bader charge is not an oxidation state: in a salt it's usually smaller, and in an alloy it also counts how the atoms share the space.", "Our own script averages the atoms' charges, and gives any maximum of the density on a bond between two like atoms of a non-metal or metalloid to those atoms.", "Electrons between the atoms, as in an electride, count as an atom's unless the density has a maximum there.", "The values leave out spin–orbit coupling.", "The remaining notes are on the crystal's structure and ground state.", "r²SCAN+rVV10 can give a metal moments that are too large, or that the real one lacks, and can choose the wrong order."], "structure": {"cell": {"a": 5.806, "b": 3.914, "c": 7.13, "beta": 94.77}, "sites": [["Cr", "1a", 0, 0, 0], ["As", "1f", 0, 0.5, 0.5], ["Te", "2m", 0.2663, 0, 0.3247], ["Te", "2n", 0.2638, 0.5, 0.8593]], "relaxed_in": "r²SCAN+rVV10", "starting_structure": "a calculated one from the Alexandria database"}, "values": {"mean_charges_e": {"Cr": 0.94, "As": 0.13, "Te": -0.27}, "charges_of_unlike_sites_e": {"Te1": -0.23, "Te2": -0.3}, "mean_basin_volumes_Å3": {"Cr": 12.1, "As": 20.3, "Te": 32.3}}, "ground_state": {"method": "r²SCAN+rVV10", "program": "our DFT code", "energy_above_hull_meV_per_atom": 53, "magnetic_order": "antiferromagnetic"}, "run_times": {"this_property": ["Our DFT code, r²SCAN+rVV10 single point with Bader charges (12 atoms, 270 k-points, spin-polarised): 44 s on 16 vCPUs (AMD EPYC)."]}}